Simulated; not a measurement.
{"formula": "Mg4GeSi", "space_group": "P4/mmm", "property": "relaxed structure and formation energy", "method": {"name": "r²SCAN", "program": "dft", "known_error": "On alloys and other crystals with few anions or none in our tests, it missed measured formation enthalpies by 0.05 eV per atom and volumes by 1.5% on average. Its competing phases and elements may have used one too. Put on one zero, their energies agreed within 0.13 meV per atom in nine of ten, but about one magnetic run in fifty ended in another state."}, "notes": ["A learned potential took the relaxation's first steps, and DFT finished it. No distortion of lower symmetry was looked for, except any that an order of spins or orbitals brings, so the crystal may be unstable against one.", "The hull is built from a list of measured and predicted phases of these elements, in the same method. Most of those were relaxed by a learned potential and then loosely by DFT, which in a few left the potential's cell as it was.", "The formation energy is relative to hcp Mg, diamond Ge and diamond Si.", "The relaxed crystal is itself among the listed phases, one from the Materials Project."], "caution": "Some of these results are doubtful; see the notes after them.", "values": {"formation_energy_eV_per_atom": -0.278, "energy_above_hull_meV_per_atom": 0, "cohesive_energy_eV_per_atom": 2.84, "band_gap_eV": 0.33, "gap_is_direct": false, "least_direct_gap_eV": 0.43, "density_g_per_cm3": 2.57, "volume_Å3_per_atom": 21.36, "magnetic_order": "none", "dimensions_of_bonding": 3, "is_polar": false, "nearest_neighbours_Å": {"Mg–Ge": 2.75, "Mg–Si": 2.75}, "neighbours": {"Mg": "2 Si at 2.75 Å, 2 Ge at 2.75 Å and 6 Mg (1 at 3.17, 4 at 3.18 and 1 at 3.19 Å)", "Ge": "8 Mg at 2.75 Å [cube]", "Si": "8 Mg at 2.75 Å [cube]"}, "lowest_mixture_of_other_formulas": [{"formula": "Mg6Ge2Si", "space_group": "Immm", "share_of_atoms": 0.75, "formation_energy_eV_per_atom": -0.303, "structure_is_from": "the Materials Project"}, {"formula": "Mg2Si", "space_group": "Fm-3m", "share_of_atoms": 0.25, "formation_energy_eV_per_atom": -0.204, "structure_is_from": "the Materials Project"}], "energy_above_that_mixture_meV_per_atom": 0}, "structure": {"cell": {"a": 4.491, "c": 6.352}, "sites": [["Mg", "4i", 0, 0.5, 0.2507], ["Ge", "1a", 0, 0, 0], ["Si", "1d", 0.5, 0.5, 0.5]], "relaxed_in": "r²SCAN", "before_relaxation": {"source": "a calculated one from the Open Quantum Materials Database", "space_group": "P4/mmm", "cell": {"a": 4.512, "c": 6.381}, "sites": [["Mg", "4i", 0, 0.5, 0.2516], ["Ge", "1a", 0, 0, 0], ["Si", "1d", 0.5, 0.5, 0.5]]}}, "notes_on_the_results": {"notes": ["With a gap as narrow as this crystal's, r²SCAN can put the wrong valley lowest, as it does in Ge.", "Another structure of this formula, one from the Materials Project in space group R-3m, is level with the crystal, and has nearly the same volume.", "No moments survive from a start with parallel spins.", "The band gap is indirect, from Γ to M. The least direct gap lies at Γ.", "In r²SCAN, a gap as narrow as this crystal's is often half the real one, or less."]}, "run_times": {"relaxation_and_ground_state": ["The learned potential PET-MAD, first guess at the structure, which DFT may not use (6 atoms): 12 s on 4 vCPUs (Intel Xeon).", "r²SCAN single point, 2 runs (6 atoms): 6 s (294 k-points) and 8 s (72 k-points, spin-polarised) on 4 vCPUs (AMD EPYC).", "r²SCAN relaxation (6 atoms, 150 k-points, 4 steps): 8 s on 4 vCPUs (AMD EPYC).", "r²SCAN single point with band energies, 3 runs (6 atoms, 245 k-points): from 6 s (bands at 23 k-points) to 9 s (bands at 100 k-points) on 4 vCPUs (AMD EPYC), summing to 21 s.", "Together these used 3.7 vCPU-minutes."]}}